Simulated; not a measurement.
{"formula": "Ba3RhSn3", "space_group": "C2/m", "property": "Bader charges", "method": {"name": "r²SCAN, with Bader's analysis of the density", "program": "our DFT code", "known_error": "In our tests on over 100 crystals, our DFT code's and VASP's mean charges of an element differed by 0.01 e in the median, and by about 0.3 e at most, in perchlorates, where our DFT code's match a calculation with all the electrons."}, "notes": ["Sites are numbered by element in the order of the structure's list, and are given only where an element's atoms differ by 0.05 e or more.", "A Bader charge is not an oxidation state: in a salt it's usually smaller, and in an alloy it also counts how the atoms share the space.", "Our own script averages the atoms' charges, and gives any maximum of the density on a bond between two like atoms of a non-metal or metalloid to those atoms.", "Electrons between the atoms, as in an electride, count as an atom's unless the density has a maximum there.", "The values leave out spin–orbit coupling."], "structure": {"cell": {"a": 12.507, "b": 4.973, "c": 16.336, "beta": 109.46}, "sites": [["Ba", "4i", 0.009, 0, 0.3882], ["Ba", "4i", 0.1003, 0, 0.918], ["Ba", "4i", 0.2436, 0, 0.2336], ["Rh", "4i", 0.2639, 0, 0.6053], ["Sn", "4i", 0.3101, 0, 0.4567], ["Sn", "4i", 0.3948, 0, 0.922], ["Sn", "4i", 0.4488, 0, 0.7538]], "relaxed_in": "r²SCAN", "starting_structure": "a calculated one from the Alexandria database"}, "values": {"mean_charges_e": {"Ba": 1.18, "Rh": -1.06, "Sn": -0.83}, "charges_of_unlike_sites_e": {"Sn1": -0.22, "Sn2": -1.2, "Sn3": -1.07}, "mean_basin_volumes_Å3": {"Ba": 31.0, "Rh": 28.0, "Sn": 39.5}}, "ground_state": {"method": "r²SCAN", "program": "our DFT code", "energy_above_hull_meV_per_atom": 64, "magnetic_order": "none"}, "run_times": {"this_property": ["Our DFT code, r²SCAN single point with Bader charges (14 atoms, 225 k-points): 28 s on 16 vCPUs (AMD EPYC)."]}}